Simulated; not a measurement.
{"formula": "CuGeON", "space_group": "Pmc2_1", "property": "relaxed structure and formation energy", "method": {"name": "r²SCAN", "program": "dft", "known_error": "On compounds other than oxides and halides in our tests, it missed measured formation enthalpies by 0.06 eV per atom and volumes by 1.6% on average. Its competing phases and elements may have used one too. Put on one zero, their energies agreed within 0.13 meV per atom in nine of ten, but about one magnetic run in fifty ended in another state."}, "notes": ["The hull is built from a list of measured and predicted phases of these elements, in the same method. Most of those were relaxed by a learned potential and then loosely by DFT, which in a few left the potential's cell as it was.", "In our tests the cohesive energies of 22 transition metals missed by 0.4 eV per atom on average, and a compound carries its elements' errors in proportion.", "The formation energy is relative to fcc Cu, diamond Ge, O₂ molecules and N₂ molecules.", "Our list of phases has no other structure of this formula, so none was compared.", "r²SCAN puts Cu's and Ag's filled d levels too high, so such a compound's gap is typically 0.6 to 1.1 eV too narrow, and can close."], "values": {"formation_energy_eV_per_atom": -0.628, "energy_above_hull_meV_per_atom": 102, "cohesive_energy_eV_per_atom": 4.48, "band_gap_eV": 1.17, "gap_is_direct": false, "least_direct_gap_eV": 1.7, "density_g_per_cm3": 5.23, "volume_Å3_per_atom": 13.18, "magnetic_order": "none", "dimensions_of_bonding": 3, "is_polar": true, "nearest_neighbours_Å": {"Ge–O": 1.76, "Ge–N": 1.84, "Cu–N": 1.87}, "neighbours": {"Cu": "2 N at 1.87 and 1.90 Å (174° apart) and 2 Cu at 2.55 Å", "Ge": "2 O at 1.76 and 1.77 Å and 2 N at 1.84 Å [GeO₂N₂ tetrahedron, angles 103 to 113°]", "O": "2 Ge at 1.76 and 1.77 Å (134° apart)", "N": "2 Ge at 1.84 Å and 2 Cu at 1.87 and 1.90 Å"}, "shortest_distances_of_other_pairs_Å": {"Cu–Ge": 3.03, "Ge–Ge": 3.07}, "lowest_mixture_of_other_formulas": [{"formula": "GeO2", "space_group": "P4_2/mnm", "share_of_atoms": 0.375, "formation_energy_eV_per_atom": -1.818, "structure_is_from": "the Materials Project"}, {"formula": "Ge3N4", "space_group": "P6_3/m", "share_of_atoms": 0.292, "formation_energy_eV_per_atom": -0.164, "structure_is_from": "the Materials Project"}, {"formula": "Cu", "share_of_atoms": 0.25}, {"formula": "N2", "space_group": "Pa-3", "share_of_atoms": 0.083, "formation_energy_eV_per_atom": -0.016, "structure_is_from": "the Materials Project"}], "energy_above_that_mixture_meV_per_atom": 102}, "structure": {"cell": {"a": 3.066, "b": 6.745, "c": 5.1}, "sites": [["Cu", "2a", 0, 0.0112, 0], ["Ge", "2b", 0.5, 0.3512, 0.3187], ["O", "2b", 0.5, 0.4207, 0.6531], ["N", "2a", 0, 0.2054, 0.2626]], "relaxed_in": "r²SCAN", "before_relaxation": {"source": "a calculated one from the Open Quantum Materials Database", "space_group": "Pmc2_1", "cell": {"a": 3.073, "b": 6.45, "c": 5.098}, "sites": [["Cu", "2a", 0, 0.0265, 0], ["Ge", "2b", 0.5, 0.3536, 0.361], ["O", "2b", 0.5, 0.3989, 0.7077], ["N", "2a", 0, 0.2097, 0.2817]]}}, "notes_on_the_results": {"notes": ["DFT reaches this structure both by itself and after a learned potential has taken the relaxation's first steps. No distortion of lower symmetry was looked for, except any that an order of spins or orbitals brings, so the crystal may be unstable against one.", "Through its 2 O and 2 N, Ge shares corners with 4 Ge (Ge–N/O–Ge 113 to 134°). That count leaves out Cu.", "No moments survive from a start with parallel spins.", "The band gap is indirect, from the zone-boundary point k = (0.5, 0, 0) to Γ. The least direct gap lies at the zone-boundary point k = (0.5, 0.5, 0). Here k is in the reciprocal axes of the conventional cell."]}, "run_times": {"relaxation_and_ground_state": ["The learned potential PET-MAD, first guess at the structure, which DFT may not use (8 atoms): 16 s on 4 vCPUs (AMD EPYC).", "r²SCAN single point, 3 runs (8 atoms): from 9 s to 26 s (both of those: 96 k-points, spin-polarised) on 4 vCPUs, summing to 44 s.", "r²SCAN relaxation, 2 runs (8 atoms, 6 steps): 10 s (96 k-points) and 22 s (60 k-points) on 4 vCPUs.", "r²SCAN single point with band energies, 2 runs (8 atoms, 96 k-points): 8 s (bands at 28 k-points) and 20 s (bands at 119 k-points) on 4 vCPUs (Intel Xeon 6975P-C).", "Together these used 8.0 vCPU-minutes."]}}